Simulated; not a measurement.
{"formula": "Nb2RuAu", "space_group": "P4/mmm", "property": "orbital make-up of the electronic states", "method": {"name": "r²SCAN, with Löwdin's projections of the states", "program": "our DFT code", "known_error": "In our tests on 61 crystals, our DFT code and VASP agreed within 0.05 eV on a centre and 1 point on a share nine times in ten, but another choice of orbitals often changes a share by 10 to 60% of itself, and typically moves a centre by 0.1 eV, or by 0.3 for an early metal's d and 0.7 for a metal's p."}, "notes": ["Our DFT code projects the states on free atoms' orbitals, made orthogonal by Löwdin's method, and our own script averages over energy, so counts and shares are approximate.", "A shell's centre is the mean energy of the middle 80% of its filled states, over all its element's atoms, and its marks are the means around their 10% and 90% points. Its count includes its share of the bonds, so a formally empty shell has one too.", "Energies are from the Fermi level, and states are counted down to −12 eV, or −17 for Nb 4d. A shell may have gaps between its marks, so its centre is a mean and needn't be a level. Weight in a distant band can pull a mark far out, and the centre too.", "Densities of states are of both spins, and are converged to about 5%, except beside narrow peaks and in dips. Those at the Fermi level are averaged over about 0.1 eV, so beside a steep edge they take in its tail.", "The rest of the states lies in shells that aren't named, such as most elements' outer s, or in no orbital, as between the atoms. Most metals' empty p shells aren't projected on, so their neighbours' counts and shares take in part of that weight.", "These states are calculated without spin–orbit coupling, which would split Au 5d."], "structure": {"cell": {"a": 4.023, "c": 4.028}, "sites": [["Nb", "2e", 0, 0.5, 0.5], ["Ru", "1a", 0, 0, 0], ["Au", "1c", 0.5, 0.5, 0]], "relaxed_in": "r²SCAN", "starting_structure": "a calculated one from the Alexandria database"}, "values": {"filled_shells": {"Nb 4d": {"electrons_per_atom": 4.2, "centre_eV": -2.27, "lower_mark_eV": -5.8, "upper_mark_eV": -0.4}, "Ru 4d": {"electrons_per_atom": 7.3, "centre_eV": -2.31, "lower_mark_eV": -4.8, "upper_mark_eV": -0.8}, "Au 5d": {"electrons_per_atom": 9.4, "centre_eV": -5.69, "lower_mark_eV": -6.3, "upper_mark_eV": -3.5}}, "states_at_the_fermi_level_per_eV_per_atom": 0.69, "mean_states_per_eV_per_atom_in_ranges_from_the_fermi_level": {"−1.5 to 0 eV": 1.01, "−0.3 to 0 eV": 0.75, "0 to 0.3 eV": 0.62, "0 to 1.5 eV": 0.71}, "shares_at_the_fermi_level_percent": {"Nb 4d": 62, "Ru 4d": 22, "Au 5d": 4, "the rest": 13}, "states_at_the_fermi_level_per_eV_per_atom_of_its_element": {"Nb 4d": 0.84, "Ru 4d": 0.61, "Au 5d": 0.1}}, "ground_state": {"method": "r²SCAN", "program": "our DFT code", "energy_above_hull_meV_per_atom": 49, "magnetic_order": "none"}, "notes_on_the_results": {"notes": ["Within 1.5 eV of the Fermi level the density of states, per eV and atom and averaged over about 0.1 eV, is highest (1.29) at −0.95 eV. Within 1.5 eV of the Fermi level it is lowest (0.49) at +0.90 eV."]}, "run_times": {"this_property": ["Our DFT code, r²SCAN single point with density of states (4 atoms, 9×9×9 k-mesh, 16×16×16 k-mesh for the density of states): 18 s on 4 vCPUs (AMD EPYC)."]}}